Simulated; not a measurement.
{"formula": "C10H8MnO6", "space_group": "C2/c", "property": "band gap", "method": {"name": "HSE06, without phonons or spin–orbit coupling", "program": "dft", "known_error": "In our tests on eight chalcogenides of divalent manganese, HSE06 missed the measured gap by 0.3 eV on average, and was about 1 eV too narrow in the one oxide."}, "notes": ["Excitations within a partly filled d shell can absorb light far below this gap.", "Coordinates of k are in the reciprocal axes of the conventional cell.", "The remaining notes are on the crystal's structure and ground state.", "r²SCAN+rVV10 can choose the wrong magnetic order, or give one to a crystal that really has none."], "structure": {"cell": {"a": 16.601, "b": 8.506, "c": 7.215, "beta": 98.23}, "sites": [["Mn", "4e", 0, 0.0892, 0.25], ["H", "8f", 0.0469, 0.3945, 0.0245], ["H", "8f", 0.1336, 0.5066, 0.1258], ["H", "8f", 0.1465, 0.3256, 0.006], ["H", "8f", 0.2453, 0.1019, 0.7907], ["C", "8f", 0.1011, 0.1282, 0.6085], ["C", "8f", 0.1092, 0.3889, 0.0947], ["C", "8f", 0.1759, 0.1952, 0.5478], ["C", "8f", 0.1767, 0.2787, 0.3794], ["C", "8f", 0.2492, 0.168, 0.6644], ["O", "8f", 0.0313, 0.1619, 0.5206], ["O", "8f", 0.1051, 0.3041, 0.2648], ["O", "8f", 0.1093, 0.0363, 0.747]], "relaxed_in": "r²SCAN+rVV10", "starting_structure": "a measured one from the Crystallography Open Database"}, "values": {"band_gap_eV": 3.34, "gap_type": "indirect, but nearly direct", "valence_top_at": "zone-boundary point k = (0.5, 0.5, −0.5)", "conduction_bottom_at": "zone-boundary point k = (1, 0, −0.5)", "least_direct_gap_eV": 3.36, "least_direct_gap_at": "zone-boundary point k = (1, 0, −0.5)"}, "ground_state": {"method": "r²SCAN+rVV10", "program": "dft", "energy_above_hull_meV_per_atom": 239, "band_gap_eV": 1.9, "magnetic_order": "antiferromagnetic"}, "run_times": {"this_property": ["HSE06 single point with band energies (50 atoms, 18 k-points, bands at 6 k-points, spin-polarised): 2.5 min on 16 vCPUs (AMD EPYC)."]}}